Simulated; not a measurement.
{"series": "Core levels after adsorption of compounds of B on α-cristobalite SiO₂(101) with 4.9 single silanols per nm²", "what_changes": "the ligands", "about": "These values are gathered from the members' own records, and the series may have further members that aren't given here. A pair of members is compared in the methods that have both. The methods disagree on it if two put it in opposite orders, each by more than any stated margin, and it's otherwise too close to tell if one is within that margin. Signs are counted likewise. A percentage is null where the mean size is within the margin. Agreement between methods doesn't show that they're right.", "quantities": [{"quantity": "B 1s binding energy from the clean face's vacuum level, in eV", "methods_and_checks": ["Plane-wave PAW DFT in VASP 6.6.1, as the difference of total energies with and without a core hole, corrected on a surface for the hole's periodic images. Each functional takes the same structure, which r²SCAN+rVV10 in our DFT code relaxed, mostly from a learned potential's proposal. Each element's binding energies are tied to one measured line, so the functionals' agreement on their size shows little, and it's their changes between members that test them. The runs have a frozen core, and on our test molecules r²SCAN's 2p shifts of Al, Si, P and S were on average 6 to 7% larger than all-electron PySCF's, by up to 0.6 eV, and some metals' were off by as large a share or more. A small shift whose initial- and final-state parts nearly cancel can be off by a larger one. A member with unlike atoms of an element gives the sort that its note names. Unless the quantity names an element, that atom can be of another element from one member to the next, as the one that binds comes first. Outside metals each face has its own zero, its vacuum level, so a change of binding energy between faces includes that of their potentials, and spectra wouldn't show it as it stands. Members can differ in their site and coverage, and their own records have the known errors."], "members": [{"member": "BH3", "note": "1s of B in BH3, bonded to 3 H, and to O of the surface; its sort is unchecked against measurements", "r²SCAN": 194.9, "HSE06": 194.76, "PBEsol": 195.07}, {"member": "BF3", "note": "1s of B in BF3, bonded to 3 F, and to O of the surface; its sort is unchecked against measurements", "r²SCAN": 200.7, "HSE06": 200.63, "PBEsol": 200.53}, {"member": "BCl3", "note": "1s of B in BCl3, bonded to 3 Cl, and to O of the surface; its sort is unchecked against measurements", "r²SCAN": 198.94, "HSE06": 198.87, "PBEsol": 198.93}, {"member": "BBr3", "note": "1s of B in BBr3, bonded to 3 Br, and to O of the surface; its own record has a doubt; its sort is unchecked against measurements", "r²SCAN": 198.45, "HSE06": 198.39, "PBEsol": 198.49}, {"member": "BI3", "note": "1s of B in BI3, bonded to 3 I, and to O of the surface; its sort is unchecked against measurements", "r²SCAN": 198.08, "HSE06": 198.04, "PBEsol": 198.21}, {"member": "B(OMe)3", "note": "1s of B in B(OMe)3 (which has no bond to the surface), bonded to 3 O; its sort is unchecked against measurements", "r²SCAN": 198.64, "HSE06": 198.56, "PBEsol": 198.6}, {"member": "B(OEt)3", "note": "1s of B in B(OEt)3 (which has no bond to the surface), bonded to 3 O; its sort is unchecked against measurements", "r²SCAN": 198.57, "HSE06": 198.49, "PBEsol": 198.54}, {"member": "B(NMe2)3", "note": "1s of B in B(NMe2)3 (which has no bond to the surface), bonded to 3 N; its sort is unchecked against measurements", "r²SCAN": 196.15, "HSE06": 196.1, "PBEsol": 196.22}], "agreement": {"margin": 0.1, "all methods": {"on_each_member's_sign": {"agree": 8, "disagree": 0}, "on_each_pair's_order": {"agree": 26, "disagree": 0, "too_close_to_tell": 2}}, "HSE06 against r²SCAN": {"on_each_member's_sign": {"agree": 8, "disagree": 0}, "on_each_pair's_order": {"agree": 26, "disagree": 0, "too_close_to_tell": 2}, "mean_difference": -0.0738, "mean_absolute_difference_as_percent_of_the_mean_size": 0.0, "mean_absolute_difference_in_changes_between_members_as_percent_of_their_mean_size": 1.6}, "PBEsol against r²SCAN": {"on_each_member's_sign": {"agree": 8, "disagree": 0}, "on_each_pair's_order": {"agree": 26, "disagree": 0, "too_close_to_tell": 2}, "mean_difference": 0.02, "mean_absolute_difference_as_percent_of_the_mean_size": 0.0, "mean_absolute_difference_in_changes_between_members_as_percent_of_their_mean_size": 6.4}}}, {"quantity": "shift of the named atom's line from the free molecule's, in eV", "methods_and_checks": ["Plane-wave PAW DFT in VASP 6.6.1, as the difference of total energies with and without a core hole, corrected on a surface for the hole's periodic images. Each functional takes the same structure, which r²SCAN+rVV10 in our DFT code relaxed, mostly from a learned potential's proposal. Each element's binding energies are tied to one measured line, so the functionals' agreement on their size shows little, and it's their changes between members that test them. The runs have a frozen core, and on our test molecules r²SCAN's 2p shifts of Al, Si, P and S were on average 6 to 7% larger than all-electron PySCF's, by up to 0.6 eV, and some metals' were off by as large a share or more. A small shift whose initial- and final-state parts nearly cancel can be off by a larger one. A member with unlike atoms of an element gives the sort that its note names. Unless the quantity names an element, that atom can be of another element from one member to the next, as the one that binds comes first. Outside metals each face has its own zero, its vacuum level, so a change of binding energy between faces includes that of their potentials, and spectra wouldn't show it as it stands. Members can differ in their site and coverage, and their own records have the known errors."], "members": [{"member": "BH3", "note": "1s of B in BH3, bonded to 3 H, and to O of the surface; counted from free BH3's B bonded to 3 H; its sort is unchecked against measurements", "r²SCAN": -2.94, "HSE06": -2.92, "PBEsol": -3.12}, {"member": "BF3", "note": "1s of B in BF3, bonded to 3 F, and to O of the surface; counted from free BF3's B bonded to 3 F; its sort is unchecked against measurements", "r²SCAN": -2.21, "HSE06": -2.23, "PBEsol": -2.22}, {"member": "BCl3", "note": "1s of B in BCl3, bonded to 3 Cl, and to O of the surface; counted from free BCl3's B bonded to 3 Cl; its sort is unchecked against measurements", "r²SCAN": -1.04, "HSE06": -1.11, "PBEsol": -1.05}, {"member": "BBr3", "note": "1s of B in BBr3, bonded to 3 Br, and to O of the surface; counted from free BBr3's B bonded to 3 Br; its own record has a doubt; its sort is unchecked against measurements", "r²SCAN": -0.83, "HSE06": -0.91, "PBEsol": -0.83}, {"member": "B(OMe)3", "note": "1s of B in B(OMe)3 (which has no bond to the surface), bonded to 3 O; counted from free B(OMe)3's B bonded to 3 O; its sort is unchecked against measurements", "r²SCAN": 0.81, "HSE06": 0.81, "PBEsol": 0.77}, {"member": "B(OEt)3", "note": "1s of B in B(OEt)3 (which has no bond to the surface), bonded to 3 O; counted from free B(OEt)3's B bonded to 3 O; its sort is unchecked against measurements", "r²SCAN": 0.96, "HSE06": 0.97, "PBEsol": 0.93}], "agreement": {"margin": 0.1, "all methods": {"on_each_member's_sign": {"agree": 6, "disagree": 0}, "on_each_pair's_order": {"agree": 15, "disagree": 0}}, "HSE06 against r²SCAN": {"on_each_member's_sign": {"agree": 6, "disagree": 0}, "on_each_pair's_order": {"agree": 15, "disagree": 0}, "mean_difference": -0.0233, "mean_absolute_difference_as_percent_of_the_mean_size": 2.3, "mean_absolute_difference_in_changes_between_members_as_percent_of_their_mean_size": 2.6}, "PBEsol against r²SCAN": {"on_each_member's_sign": {"agree": 6, "disagree": 0}, "on_each_pair's_order": {"agree": 15, "disagree": 0}, "mean_difference": -0.045, "mean_absolute_difference_as_percent_of_the_mean_size": 3.1, "mean_absolute_difference_in_changes_between_members_as_percent_of_their_mean_size": 3.5}}}, {"quantity": "shift from the substrate's own line, of a surface atom that the species has changed, in eV", "methods_and_checks": ["Plane-wave PAW DFT in VASP 6.6.1, as the difference of total energies with and without a core hole, corrected on a surface for the hole's periodic images. Each functional takes the same structure, which r²SCAN+rVV10 in our DFT code relaxed, mostly from a learned potential's proposal. Each element's binding energies are tied to one measured line, so the functionals' agreement on their size shows little, and it's their changes between members that test them. The runs have a frozen core, and on our test molecules r²SCAN's 2p shifts of Al, Si, P and S were on average 6 to 7% larger than all-electron PySCF's, by up to 0.6 eV, and some metals' were off by as large a share or more. A small shift whose initial- and final-state parts nearly cancel can be off by a larger one. A member with unlike atoms of an element gives the sort that its note names. Unless the quantity names an element, that atom can be of another element from one member to the next, as the one that binds comes first. Outside metals each face has its own zero, its vacuum level, so a change of binding energy between faces includes that of their potentials, and spectra wouldn't show it as it stands. Members can differ in their site and coverage, and their own records have the known errors."], "members": [{"member": "BH3", "note": "1s of surface O bonded to H and Si, and to B of the species; its sort is unchecked against measurements", "r²SCAN": 1.89, "HSE06": 1.91, "PBEsol": 1.89}, {"member": "BF3", "note": "1s of surface O bonded to H and Si, and to B of the species; its sort is unchecked against measurements", "r²SCAN": 2.25, "HSE06": 2.29, "PBEsol": 2.18}, {"member": "BCl3", "note": "1s of surface O bonded to H and Si, and to B of the species; its sort is unchecked against measurements", "r²SCAN": 2.19, "HSE06": 2.22, "PBEsol": 2.12}, {"member": "BBr3", "note": "1s of surface O bonded to H and Si, and to B of the species; its own record has a doubt; its sort is unchecked against measurements", "r²SCAN": 2.19, "HSE06": 2.22, "PBEsol": 2.11}, {"member": "BI3", "note": "1s of surface O bonded to H and Si, and to B of the species; its sort is unchecked against measurements", "r²SCAN": 2.3, "HSE06": 2.33, "PBEsol": 2.23}], "agreement": {"margin": 0.1, "all methods": {"on_each_member's_sign": {"agree": 5, "disagree": 0}, "on_each_pair's_order": {"agree": 6, "disagree": 0, "too_close_to_tell": 4}}, "HSE06 against r²SCAN": {"on_each_member's_sign": {"agree": 5, "disagree": 0}, "on_each_pair's_order": {"agree": 6, "disagree": 0, "too_close_to_tell": 4}, "mean_difference": 0.03, "mean_absolute_difference_as_percent_of_the_mean_size": 1.4, "mean_absolute_difference_in_changes_between_members_as_percent_of_their_mean_size": 4.5}, "PBEsol against r²SCAN": {"on_each_member's_sign": {"agree": 5, "disagree": 0}, "on_each_pair's_order": {"agree": 6, "disagree": 0, "too_close_to_tell": 4}, "mean_difference": -0.058, "mean_absolute_difference_as_percent_of_the_mean_size": 2.7, "mean_absolute_difference_in_changes_between_members_as_percent_of_their_mean_size": 18.2}}}, {"quantity": "O 1s binding energy from the clean face's vacuum level, in eV", "methods_and_checks": ["Plane-wave PAW DFT in VASP 6.6.1, as the difference of total energies with and without a core hole, corrected on a surface for the hole's periodic images. Each functional takes the same structure, which r²SCAN+rVV10 in our DFT code relaxed, mostly from a learned potential's proposal. Each element's binding energies are tied to one measured line, so the functionals' agreement on their size shows little, and it's their changes between members that test them. The runs have a frozen core, and on our test molecules r²SCAN's 2p shifts of Al, Si, P and S were on average 6 to 7% larger than all-electron PySCF's, by up to 0.6 eV, and some metals' were off by as large a share or more. A small shift whose initial- and final-state parts nearly cancel can be off by a larger one. A member with unlike atoms of an element gives the sort that its note names. Unless the quantity names an element, that atom can be of another element from one member to the next, as the one that binds comes first. Outside metals each face has its own zero, its vacuum level, so a change of binding energy between faces includes that of their potentials, and spectra wouldn't show it as it stands. Members can differ in their site and coverage, and their own records have the known errors."], "members": [{"member": "B(OMe)3", "note": "1s of O in B(OMe)3 (which has no bond to the surface), bonded to B and C; its sort is unchecked against measurements", "r²SCAN": 539.05, "HSE06": 539.04, "PBEsol": 539.14}, {"member": "B(OEt)3", "note": "1s of O in B(OEt)3 (which has no bond to the surface), bonded to B and C; its sort is unchecked against measurements", "r²SCAN": 538.8, "HSE06": 538.8, "PBEsol": 538.9}], "agreement": {"margin": 0.1, "all methods": {"on_each_member's_sign": {"agree": 2, "disagree": 0}, "on_each_pair's_order": {"agree": 1, "disagree": 0}}, "HSE06 against r²SCAN": {"on_each_member's_sign": {"agree": 2, "disagree": 0}, "on_each_pair's_order": {"agree": 1, "disagree": 0}, "mean_difference": -0.005, "mean_absolute_difference_as_percent_of_the_mean_size": 0.0, "mean_absolute_difference_in_changes_between_members_as_percent_of_their_mean_size": 4.0}, "PBEsol against r²SCAN": {"on_each_member's_sign": {"agree": 2, "disagree": 0}, "on_each_pair's_order": {"agree": 1, "disagree": 0}, "mean_difference": 0.095, "mean_absolute_difference_as_percent_of_the_mean_size": 0.0, "mean_absolute_difference_in_changes_between_members_as_percent_of_their_mean_size": 4.0}}}, {"quantity": "C 1s binding energy from the clean face's vacuum level, in eV", "methods_and_checks": ["Plane-wave PAW DFT in VASP 6.6.1, as the difference of total energies with and without a core hole, corrected on a surface for the hole's periodic images. Each functional takes the same structure, which r²SCAN+rVV10 in our DFT code relaxed, mostly from a learned potential's proposal. Each element's binding energies are tied to one measured line, so the functionals' agreement on their size shows little, and it's their changes between members that test them. The runs have a frozen core, and on our test molecules r²SCAN's 2p shifts of Al, Si, P and S were on average 6 to 7% larger than all-electron PySCF's, by up to 0.6 eV, and some metals' were off by as large a share or more. A small shift whose initial- and final-state parts nearly cancel can be off by a larger one. A member with unlike atoms of an element gives the sort that its note names. Unless the quantity names an element, that atom can be of another element from one member to the next, as the one that binds comes first. Outside metals each face has its own zero, its vacuum level, so a change of binding energy between faces includes that of their potentials, and spectra wouldn't show it as it stands. Members can differ in their site and coverage, and their own records have the known errors."], "members": [{"member": "B(OMe)3", "note": "1s of C in B(OMe)3 (which has no bond to the surface), bonded to 3 H and O; its sort is unchecked against measurements", "r²SCAN": 292.41, "HSE06": 292.44, "PBEsol": 292.31}, {"member": "B(OEt)3", "note": "1s of C in B(OEt)3 (which has no bond to the surface), bonded to 2 H, O and C; its sort is unchecked against measurements", "r²SCAN": 292.45, "HSE06": 292.51, "PBEsol": 292.4}, {"member": "B(NMe2)3", "note": "1s of C in B(NMe2)3 (which has no bond to the surface), bonded to 3 H and N; its sort is unchecked against measurements", "r²SCAN": 291.26, "HSE06": 291.28, "PBEsol": 291.21}], "agreement": {"margin": 0.1, "all methods": {"on_each_member's_sign": {"agree": 3, "disagree": 0}, "on_each_pair's_order": {"agree": 2, "disagree": 0, "too_close_to_tell": 1}}, "HSE06 against r²SCAN": {"on_each_member's_sign": {"agree": 3, "disagree": 0}, "on_each_pair's_order": {"agree": 2, "disagree": 0, "too_close_to_tell": 1}, "mean_difference": 0.0367, "mean_absolute_difference_as_percent_of_the_mean_size": 0.0, "mean_absolute_difference_in_changes_between_members_as_percent_of_their_mean_size": 3.4}, "PBEsol against r²SCAN": {"on_each_member's_sign": {"agree": 3, "disagree": 0}, "on_each_pair's_order": {"agree": 2, "disagree": 0, "too_close_to_tell": 1}, "mean_difference": -0.0667, "mean_absolute_difference_as_percent_of_the_mean_size": 0.0, "mean_absolute_difference_in_changes_between_members_as_percent_of_their_mean_size": 4.2}}}]}